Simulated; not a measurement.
{"series": "Loss of OH from Ge(OH)ₙ as a radical, in the gas", "what_changes": "the number of ligands, n", "about": "These values are gathered from the members' own records, and the series may have further members that aren't given here. A pair of members is compared in the methods that have both. The methods disagree on it if two put it in opposite orders, each by more than any stated margin, and it's otherwise too close to tell if one is within that margin. Signs are counted likewise. A percentage is null where the mean size is within the margin. Agreement between methods doesn't show that they're right.", "quantities": [{"quantity": "the reaction's enthalpy at 298 K, in kJ/mol", "methods_and_checks": ["Single points, in Gaussian bases, on PBE0-D3(BJ) structures, with shared vibrational and spin–orbit terms. CCSD(T) is in a triple-zeta basis, with MP2's correction to quadruple zeta. A member may never have been made. The check that follows covers only the members that are marked as within it. On 36 measured main-group bond enthalpies (nearly all to H, halogens or alkyls, and none of them to Ga or In), ωB97M-V is off by a mean of 10 kJ/mol (3.1%), and passes the marks that were set beforehand."], "members": [{"member": "Ge(OH)4", "ωB97M-V": 434.2, "PBE0-D3(BJ)": 422.8, "r²SCAN-D4": 417.8, "ωB97M(2)": 445.3, "CCSD(T)": 450.0}, {"member": "Ge(OH)3", "ωB97M-V": 195.0, "PBE0-D3(BJ)": 204.0, "r²SCAN-D4": 212.5, "ωB97M(2)": 199.5, "CCSD(T)": 193.2}, {"member": "Ge(OH)2", "ωB97M-V": 443.5, "PBE0-D3(BJ)": 433.2, "r²SCAN-D4": 438.8, "ωB97M(2)": 451.2, "CCSD(T)": 444.1}, {"member": "Ge(OH)", "ωB97M-V": 404.6, "PBE0-D3(BJ)": 399.1, "r²SCAN-D4": 406.9, "ωB97M(2)": 410.4, "CCSD(T)": 401.1}], "agreement": {"margin": 4.0, "all methods": {"on_each_member's_sign": {"agree": 4, "disagree": 0}, "on_each_pair's_order": {"agree": 5, "disagree": 1}}, "PBE0-D3(BJ) against ωB97M-V": {"on_each_member's_sign": {"agree": 4, "disagree": 0}, "on_each_pair's_order": {"agree": 6, "disagree": 0}, "mean_difference": -4.55, "mean_absolute_difference_as_percent_of_the_mean_size": 2.5, "mean_absolute_difference_in_changes_between_members_as_percent_of_their_mean_size": 8.5}, "r²SCAN-D4 against ωB97M-V": {"on_each_member's_sign": {"agree": 4, "disagree": 0}, "on_each_pair's_order": {"agree": 6, "disagree": 0}, "mean_difference": -0.325, "mean_absolute_difference_as_percent_of_the_mean_size": 2.8, "mean_absolute_difference_in_changes_between_members_as_percent_of_their_mean_size": 14.0}, "ωB97M(2) against ωB97M-V": {"on_each_member's_sign": {"agree": 4, "disagree": 0}, "on_each_pair's_order": {"agree": 6, "disagree": 0}, "mean_difference": 7.27, "mean_absolute_difference_as_percent_of_the_mean_size": 2.0, "mean_absolute_difference_in_changes_between_members_as_percent_of_their_mean_size": 2.8}, "CCSD(T) against ωB97M-V": {"on_each_member's_sign": {"agree": 4, "disagree": 0}, "on_each_pair's_order": {"agree": 5, "disagree": 1}, "mean_difference": 2.78, "mean_absolute_difference_as_percent_of_the_mean_size": 1.5, "mean_absolute_difference_in_changes_between_members_as_percent_of_their_mean_size": 7.8}}}, {"quantity": "the length of the bond that breaks, in Å", "methods_and_checks": ["Relaxed in PBE0-D3(BJ), in the DFT code. On 33 measured gas-phase bond lengths, PBE0-D3(BJ) is off by a mean of 0.009 Å (0.5%), and passes the marks that were set beforehand."], "members": [{"member": "Ge(OH)4", "PBE0-D3(BJ)": 1.75}, {"member": "Ge(OH)3", "PBE0-D3(BJ)": 1.775}, {"member": "Ge(OH)2", "PBE0-D3(BJ)": 1.797}, {"member": "Ge(OH)", "PBE0-D3(BJ)": 1.783}]}]}